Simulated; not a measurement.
{"formula": "Bi2ZnZrO6", "space_group": "R3", "property": "point defect", "of": {"defect": "Al on Zr's site"}, "method": {"name": "HSE06 supercell at one k-point, with the atoms held where r²SCAN left them after a search in PBEsol, and corrected for its size", "program": "VASP 6.6.1, with our DFT code for the band gap and the permittivities, and pydefect 0.10.1 for the correction"}, "notes": ["Charges from +1 to −1 were calculated, in a supercell of 60 atoms whose images lie 10.0 Å apart. There, at one mean-value k-point, away from Γ, VASP relaxed nine defect structures with PBEsol, and then, with r²SCAN, the best at each charge that the defect held. A relaxation stops, often at its first step in the second functional, once it is predicted to gain under 4 meV more in the first or 8 meV in the second, and that gain is counted. One that runs out of steps may have up to 50 meV left. The size correction (after Kumagai and Oba) uses a static permittivity of 26 to 39 by axis.", "This Al has no valence electron left to give once the defect's charge is −1, so at +1 the further holes are on the host's atoms. Only the nearest neighbours are listed, so longer bonds may be left out.", "In such a compound of Bi, HSE06's gap may be too wide as well as too narrow, and the levels' depths err with it.", "The remaining notes are on the crystal's structure and ground state.", "With spin–orbit coupling a gap in r²SCAN is usually too narrow, so it needn't be nearer the real one than the gap without."], "caution": "Some of these results are doubtful; see the notes after them.", "structure": {"cell": {"a": 5.761, "c": 14.417}, "sites": [["Bi", "3a", 0, 0, 0], ["Bi", "3a", 0, 0, 0.4999], ["Zn", "3a", 0, 0, 0.2215], ["Zr", "3a", 0, 0, 0.7154], ["O", "9b", 0.0991, 0.3549, 0.7763], ["O", "9b", 0.0974, 0.7345, 0.2766]], "relaxed_in": "r²SCAN", "starting_structure": "a calculated one from the Alexandria database"}, "values": {"host_band_gap_eV": 4.26, "stable_charges": null, "transition_levels": [{"charges": "+1/-1", "above_valence_band_eV": null, "below_conduction_band_eV": null}]}, "ground_state": {"method": "r²SCAN", "program": "our DFT code", "energy_above_hull_meV_per_atom": 74, "magnetic_order": "none"}, "notes_on_the_results": {"notes": ["VASP then ran HSE06 on two of the defect's structures and on the perfect cell, with the atoms held. Those are the states that were stable in r²SCAN or might become so, and the hybrid hasn't tested any other charge. The valence-band top is the perfect cell's highest level, moved by r²SCAN's step from its k-point to the true top, and the gap of 4.3 eV is HSE06's by our DFT code. These values leave out spin–orbit coupling, which narrows the ground state's gap by 0.44 eV.", "The study in r²SCAN has these doubts. At a charge of +1, but for the move of the valence-band top to HSE06's, holes are bound hardly more deeply than in the perfect crystal, if at all, and may lie on the host. So that charge isn't counted. Whether a charge more positive than 0 is stable isn't known, since that turns on an energy that this method can't give. The hybrid ran only on its structures, so a level beside a charge of +1 isn't settled here either.", "As the Fermi level rises through the gap, the defect's charge seems to go from +1 to −1. (+1/−1) isn't settled: at a charge of 0, the search for a trapped hole found only one that has at most a quarter of its orbital on any one atom, and whose depth this method can't give. Such a carrier can still be a small polaron that one atom shares with its neighbours. By r²SCAN or r²SCAN+rVV10, with the self-interaction taken out, most that we examined had over two thirds of their orbital on seven atoms. Whatever that state's energy, the charges +1 and −1 cross 0.90 eV above the valence-band top and 3.36 eV below the conduction-band bottom, so the acceptor level is at least that deep. The charge of +1 may not be stable at all, since the state at a charge of 0 may lie lower.", "Counting from the valence-band top, the study from r²SCAN's energies, in the same gap, has (+1/−1) unsettled at 0.99 eV. Not all of that study's levels are settled.", "At a charge of −1, it has 6 O at 1.87 to 2.08 Å, where Zr had 6 O at 2.03 to 2.20 Å. At a charge of +1, it has 6 O at 1.86 to 2.33 Å, where Zr had 6 O at 2.03 to 2.20 Å.", "The remaining notes are on the crystal's structure and ground state.", "Without spin–orbit coupling, a wide gap in r²SCAN of an oxide of Bi is typically within about 10% of the measured edge of absorption."], "on_the_method": {"known_error": "Only two deep acceptors' levels were checked, which were 0.06 and 0.13 eV deeper than measured."}}, "run_times": {"this_property": ["Our DFT code, r²SCAN single point (10 atoms, 4×4×4 k-mesh): 6 s on 4 vCPUs (AMD EPYC).", "Our DFT code, HSE06 single point with band energies (10 atoms, 50 k-points, bands at 2 k-points): 28 s on 16 vCPUs (Intel Xeon).", "Our DFT code, r²SCAN single point with band energies (10 atoms, 5×5×5 k-mesh, bands at 4 k-points): 9 s on 4 vCPUs (AMD EPYC).", "Our DFT code, r²SCAN DFPT Γ-point phonons, permittivity and Born charges with their ground state (10 atoms, 4×4×4 k-mesh, further k-points of its own for the field's response): 21 s on 16 vCPUs (AMD EPYC).", "pydefect, finite-size charge corrections, 19 runs: 2 to 3 s each on 4 vCPUs (AMD EPYC), summing to 46 s.", "Its runs, timed or not, include those on the perfect crystal, and the semilocal search for the defect's structures."]}}